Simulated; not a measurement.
{"reaction": "AlMeCl2(NMe3) → AlMeCl2 + NMe3", "what": "Loss of NMe3 from dichloro(methyl)(trimethylamine)aluminium as a neutral molecule, in the gas", "ligands": {"Me": "methyl", "NMe3": "trimethylamine"}, "about": "Each species is calculated as one uncharged molecule in vacuum, in its lowest form found, whatever its form in a real solid, liquid or vapour. Molecules are chosen to fill series, and some have never been made.", "series": ["Loss of L from AlMeCl2L as a neutral molecule, in the gas"], "method": {"program": "The DFT code, in Gaussian basis sets, with all electrons and scalar relativity (X2C).", "structures": "Shapes, conformers and spins were searched with the learned potential OrbMol-v2. The lowest few of each spin were then relaxed in PBE0-D3(BJ), which also gave the harmonic vibrations. That used x2c-TZVPPall on C and H, and the energies' basis on other atoms.", "energies": "Single points on those structures, each with a search for lower electronic states, in x2c-TZVPPall (quadruple zeta from K on) with added diffuse functions, and with no counterpoise correction. Open shells are unrestricted, and so is a singlet where that lowers it. Each species has the spin that is lowest in ωB97M-V, which is the main method. ωB97M(2) is a double hybrid.", "CCSD(T)": "On restricted Hartree–Fock orbitals, in x2c-TZVPPall, plus MP2's change on going to x2c-QZVPPall with added diffuse functions. Hf to Hg instead have cc-pwCVTZ-PP and cc-pwCVQZ-PP, with core potentials. The valence is correlated, with any shells just under it, and the rest is frozen. It isn't extrapolated to a complete basis.", "thermal_terms": "An ideal gas at 1 bar, of rigid rotors with PBE0-D3(BJ)'s unscaled harmonic vibrations. The entropy of modes under about 100 cm⁻¹ is damped by Grimme's formula. Only one conformer counts, so entropies and free energies of floppy molecules are rough. All the methods share these terms, and the spin–orbit shift.", "charges_and_bond_orders": "Intrinsic charges and spin populations come from the DFT code's own form of intrinsic atomic orbitals, and bond orders are Wiberg–Mayer indices in similar orbitals.", "spin_orbit_coupling": "Only degenerate radicals' first-order lowering is counted, from their PBE0 orbitals, or for a free atom from the DFT code's built-in PBE atom."}, "check_against_measurements": "On 25 measured binding enthalpies of neutral ligands (mostly CO on transition metals, and amines and ethers on group 13), ωB97M-V is off by a mean of 13 kJ/mol (12%), and misses the marks that were set beforehand. Its changes between like molecules are 52% off, and 23 of the 27 clear ones have the right sign. The other methods' mean errors are PBE0-D3(BJ) 14% (a miss), r²SCAN-D4 17% (a miss), ωB97M(2) 27% (a miss), CCSD(T) 9.9% on 18. CCSD(T)'s leaves out 2 cases with a free Cu atom or opposed spins, withheld by a rule made after this check showed that such values can be far off.", "check_of_the_search": "Of 139 random reactions that were searched again, with 2.5 times the effort and other random starts, 0 of 263 species and 2 of 32 saddles came out over 4 kJ/mol lower. The largest fall in a barrier was 41 kJ/mol (13%). The reaction enthalpies moved by a mean of 0.1 kJ/mol (0.04%). That leaves out 1 whose repeat hadn't ended.", "products_less_reactants": {"enthalpy_at_298_K_kJ_per_mol": {"ωB97M-V": 157.1, "PBE0-D3(BJ)": 154.1, "r²SCAN-D4": 153.8, "ωB97M(2)": 158.2, "CCSD(T)": 159.6}, "agreement": "The 5 values agree on its sign. They span 6 kJ/mol, or 4% of ωB97M-V's.", "its_parts_kJ_per_mol": {"ωB97M-V electronic energy": 166.9, "spin–orbit shift": 0.0, "PBE0-D3(BJ) zero-point energy": -10.9, "heating to 298 K": 1.2}, "PBE0-D3(BJ)_entropy_at_298_K_J_per_mol_K": 182, "ωB97M-V_Gibbs_energy_at_1_bar_kJ_per_mol": {"298 K": 103, "500 K": 66, "700 K": 30}, "D3(BJ)_dispersion's_part_of_PBE0's_value_kJ_per_mol": 23.7}, "the_broken_bond_in_PBE0-D3(BJ)": {"ligand": "NMe3", "distances_Å": {"Al–N": 2.033}, "bond_order": 0.4, "relaxed_force_constant_N_per_m": 128, "ligand's_intrinsic_charge_e": 0.27, "ligand's_Bader_charge_e": 0.02, "electronic_energy_to_part_the_unrelaxed_fragments_kJ_per_mol": 206, "their_relaxation_afterwards_kJ_per_mol": {"the rest": -36, "the ligand": -6}}, "ceilings_on_the_rate": {"method": "A rough ceiling, as no path was searched: the equilibrium constant, times the rate at which the two products would rejoin if every collision of hard spheres 5 Å across did so, and at most kT/h. A barrier to rejoining, a change of spin or the need to line up makes the real rate lower, perhaps by powers of ten. It's the forward rate alone, in the high-pressure limit, so a small molecule at a reactor's pressure can be far slower, and a surface far faster. The rates aren't checked against measurements, and an error of 10 kJ/mol changes one 8-fold at 300 °C. The methods share their entropies, whose error can be tenfold too, and isn't in the spread.", "200 °C": {"log10_of_the_rate_per_s": {"ωB97M-V": 2.0, "PBE0-D3(BJ)": 2.3, "r²SCAN-D4": 2.4, "ωB97M(2)": 1.9, "CCSD(T)": 1.7}, "spread_across_methods_in_powers_of_ten": 0.6, "in_ωB97M-V": {"set_by": "the products' parting", "ΔH_kJ_per_mol": 155, "log10_of_the_prefactor_of_exp(−ΔH/RT)_per_s": 19.1}}, "300 °C": {"log10_of_the_rate_per_s": {"ωB97M-V": 5.0, "PBE0-D3(BJ)": 5.2, "r²SCAN-D4": 5.3, "ωB97M(2)": 4.9, "CCSD(T)": 4.7}, "spread_across_methods_in_powers_of_ten": 0.5, "in_ωB97M-V": {"set_by": "the products' parting", "ΔH_kJ_per_mol": 153, "log10_of_the_prefactor_of_exp(−ΔH/RT)_per_s": 18.9}}, "400 °C": {"log10_of_the_rate_per_s": {"ωB97M-V": 7.0, "PBE0-D3(BJ)": 7.3, "r²SCAN-D4": 7.3, "ωB97M(2)": 6.9, "CCSD(T)": 6.8}, "spread_across_methods_in_powers_of_ten": 0.4, "in_ωB97M-V": {"set_by": "the products' parting", "ΔH_kJ_per_mol": 152, "log10_of_the_prefactor_of_exp(−ΔH/RT)_per_s": 18.8}}}, "species": [{"species": "AlMeCl2(NMe3)", "name": "dichloro(methyl)(trimethylamine)aluminium", "formula": "C4H12AlCl2N", "spin": "singlet", "starts_relaxed": {"by the learned potential": 40, "by DFT, until clearly higher": 1}, "in_PBE0-D3(BJ)": {"bonds_to_the_centre": [{"ligand": "Me", "count": 1, "distances_Å": {"Al–C": 1.948}, "bond_order": 0.79, "relaxed_force_constant_N_per_m": 234, "ligand's_intrinsic_charge_e": -0.4}, {"ligand": "Cl", "count": 2, "distances_Å": {"Al–Cl": 2.142}, "bond_order": 0.82, "relaxed_force_constant_N_per_m": 205, "ligand's_intrinsic_charge_e": -0.43}, {"ligand": "NMe3", "count": 1, "distances_Å": {"Al–N": 2.033}, "bond_order": 0.4, "relaxed_force_constant_N_per_m": 128, "ligand's_intrinsic_charge_e": 0.27}], "angles_degrees": {"C–Al–Cl": [116], "C–Al–N": [108], "Cl–Al–Cl": [113], "Cl–Al–N": [101]}, "centre's_charge_e": {"intrinsic": 0.99, "Bader": 2.4}, "dipole_moment_D": 6.29, "highest_filled_level_eV": -7.83, "orbital_gap_eV": 7.3, "zero_point_energy_kJ_per_mol": 428.6, "entropy_at_298_K_J_per_mol_K": 448, "strongest_harmonic_infrared_bands_[cm⁻¹,km/mol]": [[510, 103], [657, 73], [676, 76], [692, 83], [3047, 61]], "atoms_Å": "Al 0.000 0.000 0.000; C -1.770 -0.812 -0.031; H -2.370 -0.501 -0.891; H -1.656 -1.897 -0.105; H -2.348 -0.619 0.876; Cl 1.175 -0.378 1.751; Cl 1.132 -0.154 -1.812; C 1.052 2.700 0.156; N -0.251 2.014 0.128; C -0.994 2.322 1.360; C -1.021 2.472 -1.040; H 1.622 2.351 1.016; H 1.602 2.462 -0.753; H 0.901 3.781 0.226; H -0.428 1.966 2.220; H -1.151 3.401 1.443; H -1.959 1.819 1.337; H -1.178 3.553 -0.984; H -0.475 2.227 -1.949; H -1.986 1.969 -1.057"}}, {"species": "AlMeCl2", "name": "dichloro(methyl)aluminium", "formula": "CH3AlCl2", "spin": "singlet", "starts_relaxed": {"by the learned potential": 24, "by DFT, until clearly higher": 3}, "in_PBE0-D3(BJ)": {"bonds_to_the_centre": [{"ligand": "Me", "count": 1, "distances_Å": {"Al–C": 1.927}, "bond_order": 0.84, "relaxed_force_constant_N_per_m": 249, "ligand's_intrinsic_charge_e": -0.35}, {"ligand": "Cl", "count": 2, "distances_Å": {"Al–Cl": 2.09}, "bond_order": 0.95, "relaxed_force_constant_N_per_m": 259, "ligand's_intrinsic_charge_e": -0.37}], "angles_degrees": {"C–Al–Cl": [121, 122], "Cl–Al–Cl": [116]}, "centre's_charge_e": {"intrinsic": 1.09, "Bader": 2.35}, "dipole_moment_D": 2.06, "highest_filled_level_eV": -8.89, "orbital_gap_eV": 7.95, "zero_point_energy_kJ_per_mol": 101.7, "entropy_at_298_K_J_per_mol_K": 343, "strongest_harmonic_infrared_bands_[cm⁻¹,km/mol]": [[421, 20], [569, 106], [664, 36], [701, 89], [720, 125]], "atoms_Å": "Al 0.000 0.000 0.000; C -1.059 0.596 1.495; H -0.999 -0.094 2.337; H -2.108 0.681 1.201; H -0.736 1.586 1.824; Cl 0.456 1.287 -1.582; Cl 0.739 -1.949 -0.143"}}, {"species": "NMe3", "name": "trimethylamine", "formula": "C3H9N", "smiles": "CN(C)C", "spin": "singlet"}], "run_times": ["search over shapes, conformers and spins, with the learned potential OrbMol-v2, 3 runs (7 to 20 atoms): 18 to 125 s each on 4 vCPUs (AMD EPYC).", "PBE0-D3(BJ) relaxations and vibrations, in the DFT code (20 atoms): 138 s on 8 vCPUs (AMD EPYC).", "single points in four functionals, with PBE0's charges and bond orders, in the DFT code (20 atoms): 97 s on 8 vCPUs (AMD EPYC).", "PBE0-D3(BJ) relaxations and vibrations, in the DFT code, 2 runs (7 to 13 atoms): 19 to 74 s each on 4 vCPUs (AMD EPYC).", "single points in four functionals, with PBE0's charges and bond orders, in the DFT code, 2 runs (7 to 13 atoms): 30 to 40 s each on 4 vCPUs (AMD EPYC).", "CCSD(T) in a triple-zeta basis, and MP2 in a quadruple-zeta one, in the DFT code (20 atoms): 375 s on 16 vCPUs (AMD EPYC).", "CCSD(T) in a triple-zeta basis, and MP2 in a quadruple-zeta one, in the DFT code, 2 runs (7 to 13 atoms): 20 to 22 s each on 8 vCPUs (AMD EPYC).", "PBE0-D3(BJ) single points of the two unrelaxed fragments, in the DFT code (7 atoms): 7 s on 4 vCPUs (AMD EPYC)."]}